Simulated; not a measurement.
{"material": "amorphous B₅₀Y₃₂Al₁₈ oxide", "nominal_atomic_percent": {"Al": 7.2, "B": 20.0, "O": 60.0, "Y": 12.8}, "how_its_cells_were_made": "The learned potential PET-MAD-S 1.6 cooled 6 melts of about 100 atoms (starting temperature 3300 to 4100 K) at 91 to 110 K/ps, with its pressure corrected to DFT's, to 45% of their starting temperature, and then to 300 K in a few ps. VASP, in r²SCAN+rVV10 without spin, then relaxed each glass's atoms and volume at 0 K. Springs kept the hot anions from pairing. So fast a quench leaves more disorder than a real glass has, and the composition may really crystallise or unmix.", "cells": 6, "density": {"method": "The volume that VASP's r²SCAN+rVV10 gave after the learned potential's quench.", "known_error": "It was 4% from the measured density (root mean square) in 45 oxide glasses and dense films.", "g_per_cm3": 3.53}, "thermal_conductivity": {"method": "Calculated by the harmonic theory of Allen and Feldman, in r²SCAN+rVV10 without spin, by our plane-wave PAW DFT code. That relaxed each cell's atoms again at its volume, to 0.003 eV/Å, and found its force constants by perturbation theory, at 500 eV and Γ. They were interpolated to 4×4×4 wavevectors, with the long-ranged forces of the Born charges. A mode's diffusivity sums its couplings to the others by the heat flux, and we gave that sum's delta function a Gaussian's standard deviation of 1.4 to 1.5 meV, which is four spacings of the lower half of the modes. The modes have Bose–Einstein statistics, and the structure is frozen at every temperature. Anharmonicity, the long free paths of sound waves, any electrons' heat and a film's interfaces are left out.", "known_error": "It usually reads low, and it failed its check on films. For about 55 bulk oxide glasses at room temperature, it gave a median 0.8 of the measured value, and 0.65 to 1.1 for eight in ten. About a quarter of those were measured as diffusivities, which we multiplied by our own heat capacities. For 19 oxide and nitride films the median was 0.8 too, but that range was 0.5 to 1.6, and it predicted the changes between one laboratory's films no better than assuming none. In–Zn and In–Ga–Zn oxides read 0.45 to 0.75, and no oxide of Hf or Zr could be checked. Other temperatures are nearly unchecked, and the cold values can be much lower still, as Si₃N₄'s was at 100 K.", "numerical_tests": "In tests on three to fourteen oxide cells each, other k-points, a higher cutoff or HSE06 moved the value at 300 K by under 2%. Twice the atoms moved Al₂O₃'s by 2%, and SiO₂'s by −1 ± 8%. VASP's force constants, with our own sum, agreed within 3% in two cells.", "cautions": ["Some of these results are doubtful; see the notes after them."], "at_300_k_w_per_m_k": 0.707, "its_standard_error_over_the_cells": 0.03, "by_cell_at_300_k_w_per_m_k": {"1": 0.674, "2": 0.675, "3": 0.811, "4": 0.703, "5": 0.619, "6": 0.761}, "thermal_diffusivity_at_300_k_mm2_per_s": 0.325, "by_temperature_w_per_m_k": {"100 K": 0.398, "150 K": 0.528, "200 K": 0.611, "250 K": 0.667, "300 K": 0.707, "400 K": 0.762, "500 K": 0.798, "600 K": 0.822}, "notes_on_the_results": {"cautions": ["In cell 2, some interpolated modes away from Γ are imaginary, and are left out."]}}, "minimum_thermal_conductivity": {"method": "Cahill and Pohl's formula, for comparison, with the speeds of sound from Voigt's averages of VASP's r²SCAN+rVV10 elastic constants. For those a learned potential proposed how the ions follow a strain.", "known_error": "For about 75 oxides and nitrides, the value at 300 K was a median 1.0 times the measured one, and 0.7 to 1.6 for eight in ten. Such cells' Young's moduli average about a fifth under the measured ones, so the speeds are probably a tenth low.", "longitudinal_and_transverse_speeds_km_per_s": [5.73, 3.01], "at_300_k_w_per_m_k": 1.1, "at_high_temperature_w_per_m_k": 1.3}, "thermodynamics": {"method": "Our harmonic sums over the same r²SCAN+rVV10 modes of our DFT code, at constant volume.", "known_error": "They weren't checked against measurements. They leave out anharmonicity, expansion, the glass transition and the configurational entropy.", "heat_capacity_j_per_g_k": {"100 K": 0.241, "150 K": 0.366, "200 K": 0.466, "250 K": 0.549, "300 K": 0.616, "400 K": 0.717, "500 K": 0.786, "600 K": 0.834}, "vibrational_entropy_at_300_k_j_per_k_and_mole_of_atoms": 15.5, "zero_point_energy_mev_per_atom": 101.0}, "vibrations": {"method": "Our sums over the same harmonic r²SCAN+rVV10 modes and Allen–Feldman diffusivities of our DFT code, with the cells pooled. A participation ratio is 1 where all atoms share a mode's energy equally.", "known_error": "They weren't checked against measurements. In four cells of various glasses, VASP's wavenumbers agreed within about 5 cm⁻¹ (root mean square). So small a cell describes the lowest band poorly, and overstates a localised mode's participation ratio.", "columns": ["per cent of the modes", "their mean diffusivity in mm²/s", "per cent of the conductivity at 300 K", "their mean participation ratio at Γ", "per cent of the infrared intensity at Γ, by the Born charges of every cell"], "by_wavenumber_per_cm": {"0 to 100": [6.0, 0.7, 20.7, 0.26, 0.5], "100 to 200": [15.3, 0.467, 33.9, 0.34, 3.0], "200 to 300": [14.5, 0.331, 21.2, 0.39, 6.9], "300 to 400": [11.4, 0.259, 11.7, 0.35, 6.9], "400 to 500": [7.6, 0.188, 5.0, 0.26, 4.8], "500 to 600": [7.2, 0.121, 2.5, 0.22, 4.3], "600 to 700": [8.7, 0.106, 2.2, 0.21, 6.3], "700 to 800": [7.8, 0.11, 1.6, 0.18, 7.5], "800 to 900": [3.3, 0.061, 0.3, 0.1, 3.6], "900 to 1000": [3.3, 0.022, 0.1, 0.08, 2.3], "1000 to 1100": [2.6, 0.036, 0.1, 0.07, 4.4], "1100 to 1200": [1.9, 0.121, 0.1, 0.07, 8.6], "1200 to 1300": [3.7, 0.14, 0.2, 0.08, 14.4], "1300 to 1400": [3.8, 0.19, 0.2, 0.09, 16.3], "1400 to 1500": [2.7, 0.252, 0.2, 0.07, 9.1], "1500 to 1600": [0.4, 0.159, 0.0, 0.04, 1.1]}}, "dielectric_response": {"method": "Perturbation theory in r²SCAN+rVV10 by our DFT code, on a shifted 2×2×2 mesh, with the ions' part from the harmonic modes at Γ. One soft mode can dominate that part in a cell, so these are medians over every cell.", "known_error": "These weren't themselves checked against measurements. In 356 oxide cells both constants were a median 2% above those of a method in VASP, whose static constant erred by about 25% against measured oxides. That one was 1.6 to 1.8 times too high for five of nine films with much La or Zr, and only 0.4 to 0.6 of the four highest measured constants, those of Nb₂O₅, SrTa₂O₆, LaLuO₃ and a bismuth borate.", "electronic_dielectric_constant": 2.95, "static_dielectric_constant": 9.2, "mean_born_charges_e": {"Al": 2.79, "B": 2.2, "O": -1.84, "Y": 3.67}}, "run_times": ["r²SCAN+rVV10 relaxation, perturbation theory with a field and Allen–Feldman sums in our DFT code, 6 runs (100 atoms): 383 to 669 s each on 16 vCPUs (AMD EPYC)."]}